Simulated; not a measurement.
{"formula": "Ti2VAu", "space_group": "Ama2", "property": "relaxed structure and formation energy", "method": {"name": "r²SCAN", "program": "our DFT code", "known_error": "On magnetic metals in our tests, it missed measured formation enthalpies by 0.08 eV per atom and volumes by 2% on average. Its competing phases and elements may have used any of our builds. Put on one zero, their energies agreed within 0.13 meV per atom in nine of ten, but about one magnetic run in fifty ended in another state."}, "notes": ["A learned potential took the relaxation's first steps, and DFT finished it. No distortion of lower symmetry was looked for, except any that an order of spins or orbitals brings, so the crystal may be unstable against one.", "The values with spin–orbit coupling rest on a further run, with no atom moved and the spins started along c. All the others leave it out. In our tests on six compounds, our DFT code and VASP differed by 0.01 eV per atom on average in the coupling's effect on the formation energy.", "The hull is built from a list of measured and predicted phases of these elements, in the same method. Most of those were relaxed by a learned potential and then loosely by DFT, which in a few left the potential's cell as it was.", "In our tests the cohesive energies of 22 transition metals missed by 0.4 eV per atom on average, and a compound carries its elements' errors in proportion.", "The states at the Fermi level are averaged over about 0.1 eV.", "A label such as Ti1 counts that element's sites, in the structure's order.", "The formation energy is relative to ω-Ti (lower in r²SCAN than its usual form), bcc V and fcc Au.", "Our list of phases has no other structure of this formula, so none was compared.", "r²SCAN can give a metal moments that are too large, or that the real one lacks, and can choose the wrong order."], "values": {"formation_energy_eV_per_atom": -0.327, "energy_above_hull_meV_per_atom": 0, "cohesive_energy_eV_per_atom": 4.69, "band_gap_eV": 0.0, "states_at_fermi_level_per_eV_per_atom": 0.63, "unenhanced_sommerfeld_coefficient_mJ_per_K2_per_mol_of_atoms": 1.48, "density_g_per_cm3": 8.96, "volume_Å3_per_atom": 15.92, "magnetic_order": "antiferromagnetic", "kind_of_order_is_decided_in_this_method": true, "net_moment_μB_per_formula_unit": 0.0, "formation_energy_with_spin_orbit_eV_per_atom": -0.362, "band_gap_with_spin_orbit_eV": 0.0, "states_at_fermi_level_with_spin_orbit_per_eV_per_atom": 0.63, "dimensions_of_bonding": 3, "is_polar": true, "nearest_neighbours_Å": {"Ti–Ti": 2.51, "Ti–V": 2.51, "Ti–Au": 2.78}, "neighbours": {"Ti1": "6 Ti (2 at 2.51, 2 at 3.05 and 2 at 3.17 Å, the nearest two 180° apart), 4 Au (2 at 2.81 and 2 at 2.82 Å) and 4 V (2 at 2.98 and 2 at 3.15 Å)", "Ti2": "4 V (1 at 2.51, 1 at 2.53 and 2 at 3.07 Å), 4 Au (1 at 2.78, 2 at 2.79 and 1 at 2.80 Å) and 6 Ti (2 at 3.05, 2 at 3.10 and 2 at 3.17 Å)", "V": "8 Ti (2 at 2.51 to 2.53 and 6 at 2.98 to 3.15 Å), 4 Au (2 at 2.82, 1 at 2.83 and 1 at 2.85 Å) and 2 V at 3.05 Å", "Au": "8 Ti at 2.78 to 2.82 Å and 4 V (2 at 2.82, 1 at 2.83 and 1 at 2.85 Å) [icosahedron]"}, "lowest_mixture_of_other_formulas": [{"formula": "Ti5VAu2", "space_group": "P-4m2", "share_of_atoms": 0.667, "formation_energy_eV_per_atom": -0.359, "structure_is_from": "OQMD"}, {"formula": "TiAu", "space_group": "Pmma", "share_of_atoms": 0.167, "formation_energy_eV_per_atom": -0.478, "structure_is_from": "the Materials Project"}, {"formula": "V", "share_of_atoms": 0.167}], "energy_above_that_mixture_meV_per_atom": -8}, "structure": {"cell": {"a": 5.013, "b": 7.155, "c": 7.099}, "sites": [["Ti", "4a", 0, 0, 0], ["Ti", "4b", 0.25, 0.1277, 0.3902], ["V", "4b", 0.25, 0.3786, 0.1399], ["Au", "4b", 0.25, 0.2581, 0.7598]], "relaxed_in": "r²SCAN", "before_relaxation": {"source": "a calculated one from the Open Quantum Materials Database", "space_group": "Ama2", "cell": {"a": 4.999, "b": 7.082, "c": 7.055}, "sites": [["Ti", "4a", 0, 0, 0], ["Ti", "4b", 0.25, 0.1267, 0.3837], ["V", "4b", 0.25, 0.3792, 0.1335], ["Au", "4b", 0.25, 0.2533, 0.7555]]}}, "run_times": {"relaxation_and_ground_state": ["The learned potential PET-OMat, first guess at the structure, which DFT may not use (8 atoms): 8 s on 4 vCPUs (AMD EPYC).", "Our DFT code, r²SCAN single point, 6 runs (8 atoms): from 11 s (250 k-points, light settings) to 30 s (250 k-points, spin-polarised, light settings) on 4 vCPUs (AMD EPYC), summing to 2.2 min.", "Our DFT code, r²SCAN single point, 10 runs (spin-polarised): from 15 s (8 atoms, 700 k-points) to 54 s (32 atoms, 64 k-points, light settings) on 16 vCPUs (AMD EPYC), summing to 4.4 min.", "Our DFT code, r²SCAN relaxation, 4 runs (spin-polarised): from 18 s (8 atoms, 288 k-points, 5 steps) to 57 s (16 atoms, 160 k-points, 5 steps) on 16 vCPUs (AMD EPYC), summing to 2.5 min.", "Our DFT code, r²SCAN single point with band energies (16 atoms, 350 k-points, bands at 176 k-points, spin-polarised): 76 s on 16 vCPUs (AMD EPYC).", "Our DFT code, r²SCAN single point with density of states (16 atoms, 64 k-points, 512-point k-mesh for the density of states, spin-polarised): 23 s on 16 vCPUs (AMD EPYC).", "Our DFT code, r²SCAN+SOC single point with density of states (16 atoms, 64 k-points, 512-point k-mesh for the density of states): 69 s on 16 vCPUs (AMD EPYC).", "Together these used 2.7 vCPU-hours."]}}